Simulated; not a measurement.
{"formula": "SrTaF7", "space_group": "P2_1/m", "property": "Seebeck coefficient against doping and temperature", "of": {"carriers": "electrons"}, "method": {"name": "Boltzmann equation at a constant relaxation time, on HSE06's bands with spin–orbit coupling, as our own script fitted them to its levels and r²SCAN's", "program": "The DFT code and BoltzTraP2 26.3.1"}, "notes": ["BoltzTraP2 interpolated the bands from 58 k-points that symmetry leaves distinct, and misses further points near the edges by about 1 meV.", "Each mass is that of one parabolic band with as many electrons and the same conductivity or Seebeck coefficient.", "The values without an axis are for grains of all orientations side by side. In so low a symmetry the axes are the conductivity's principal ones, which are found anew at each doping and temperature.", "While one sign of carrier conducts, the coefficient depends on how the relaxation time changes with energy, and not on its length. The second set of values has scattering in proportion to the density of states, which in doped crystals missed measurements by more, nearly always falling short, and sometimes had the wrong sign.", "Doping only moves the Fermi level in the static crystal's bands, which is crude at 10²¹ per cm³. Phonon drag and polarons are left out, and whether the crystal can be so doped or so heated isn't calculated.", "The remaining notes are on the crystal's structure and ground state.", "The gap of a halide in r²SCAN is typically 25 to 35% too narrow, by our tests."], "caution": "Some of these results are doubtful; see the notes after them.", "structure": {"cell": {"a": 4.875, "b": 7.218, "c": 6.718, "beta": 94.29}, "sites": [["Sr", "2e", 0.031, 0.25, 0.3169], ["Ta", "2e", 0.4644, 0.25, 0.7817], ["F", "2e", 0.1671, 0.25, 0.9542], ["F", "2e", 0.5837, 0.25, 0.5053], ["F", "2e", 0.649, 0.25, 0.0514], ["F", "4f", 0.1923, 0.0758, 0.6412], ["F", "4f", 0.3239, 0.5264, 0.2155]], "relaxed_in": "r²SCAN", "starting_structure": "a calculated one from the Materials Project"}, "values": {"net_doping_per_cm3": [1e+18, 1e+19, 1e+20, 1e+21], "seebeck_coefficient_microvolt_per_K": {"300 K": [-792, -594, -396, -195], "600 K": [-836, -638, -439, -239], "900 K": [-859, -661, -462, -262]}, "seebeck_coefficient_with_scattering_by_density_of_states_microvolt_per_K": {"300 K": [-771, -572, -374, -174], "600 K": [-824, -626, -427, -227], "900 K": [-851, -653, -454, -255]}, "seebeck_coefficient_by_axis_microvolt_per_K": {"best conducting": {"300 K": [-783, -585, -386, -184], "600 K": [-821, -622, -424, -222], "900 K": [-841, -643, -444, -243]}, "second": {"300 K": [-807, -608, -410, -212], "600 K": [-850, -652, -453, -254], "900 K": [-870, -672, -473, -273]}, "third": {"300 K": [-812, -613, -415, -218], "600 K": [-878, -679, -481, -283], "900 K": [-902, -704, -505, -307]}}, "conductivity_over_relaxation_time_1e18_per_ohm_m_s": {"300 K": [0.0013, 0.013, 0.13, 1.1], "600 K": [0.00062, 0.0062, 0.062, 0.57], "900 K": [0.00039, 0.0039, 0.039, 0.37]}, "conductivity_over_relaxation_time_by_axis_1e18_per_ohm_m_s": {"best conducting": {"300 K": [0.0024, 0.024, 0.24, 2.1], "600 K": [0.0011, 0.011, 0.1, 0.96], "900 K": [0.00061, 0.0061, 0.061, 0.57]}, "second": {"300 K": [0.0011, 0.011, 0.11, 1.0], "600 K": [0.00061, 0.0061, 0.061, 0.58], "900 K": [0.00041, 0.0041, 0.041, 0.39]}, "third": {"300 K": [0.00031, 0.0031, 0.031, 0.28], "600 K": [0.00019, 0.0019, 0.019, 0.18], "900 K": [0.00015, 0.0015, 0.015, 0.14]}}, "fermi_level_above_the_conduction_band_bottom_eV": {"300 K": [-0.2, -0.14, -0.08, -0.02], "600 K": [-0.45, -0.33, -0.21, -0.09], "900 K": [-0.71, -0.53, -0.35, -0.17]}, "conductivity_mass_in_electron_masses": {"300 K": [22, 22, 22, 25], "600 K": [45, 45, 46, 49], "900 K": [72, 72, 72, 76]}, "seebeck_mass_in_electron_masses": {"300 K": [10, 10, 10, 9.2], "600 K": [7.1, 7.1, 7.1, 6.7], "900 K": [5.7, 5.7, 5.6, 5.4]}, "highest_power_factor_over_relaxation_time_1e10_W_per_m_K2_s": {"300 K": 4.4, "600 K": 3.3, "900 K": 2.5}, "doping_at_that_power_factor_per_cm3": {"300 K": 9e+20, "600 K": 1e+21, "900 K": 1e+21}, "seebeck_coefficient_at_that_power_factor_microvolt_per_K": {"300 K": -202, "600 K": -239, "900 K": -262}, "gap_of_these_bands_eV": 7.87}, "ground_state": {"method": "r²SCAN", "program": "dft", "energy_above_hull_meV_per_atom": 0, "magnetic_order": "none"}, "notes_on_the_results": {"notes": ["The electrons are so heavy that they may hop rather than move in bands, which the calculation assumes.", "The bands are r²SCAN's, corrected by a fit to HSE06's own levels at 39 k-points. Near the edges the fit misses a point that is left out of it by about 3 meV, on average.", "The bands have a gap of 7.87 eV, against a gap of 6.28 eV in r²SCAN with spin–orbit coupling.", "Within 0.3 eV of their bottom, the conduction bands have minima at the zone-boundary point k = (0, 0, 0.5) (one valley), at the zone-boundary point k = (0.5, 0.5, −0.5) (one valley, 0.03 eV higher), at the zone-boundary point k = (0.5, 0, −0.5) (one valley, 0.15 eV higher) and at the zone-boundary point k = (0.5, 0, −0.5) (one valley, 0.17 eV higher). Here k is in the reciprocal axes of the conventional cell. Valleys with a barrier of under 15 meV between them count as one.", "The highest power factor is sought among the dopings of 10¹⁷ to 10²¹ per cm³ that give the coefficient the carriers' own sign, and leave the Fermi level within 0.5 eV of the gap. At 600 and 900 K it is still rising at one of those limits."], "on_the_method": {"known_error": "In our only tests with gaps over 1 eV in r²SCAN, on three oxides and TiCoSb, whose gaps reach 2.2 eV, it fell short of all 14 measured coefficients, typically by a third."}}, "run_times": {"this_property": ["r²SCAN+SOC single point with band energies, 3 runs (18 atoms, 40 k-points): from 13 s (bands at 9 k-points) to 28 s (bands at 58 k-points) on 16 vCPUs (AMD EPYC), summing to 60 s.", "Gaussian-process model of a hybrid's correction to the bands, 3 runs: 1 to 2 s each on 4 vCPUs (AMD EPYC), summing to 5 s.", "HSE06+SOC single point with band energies, 2 runs (18 atoms, 20 k-points, light settings): 2.1 min (bands at 12 k-points) and 2.4 min (bands at 18 k-points) on 16 vCPUs (AMD EPYC).", "BoltzTraP2, band interpolation and Boltzmann transport (18 atoms, 20 bands, 58 irreducible k-points): 4 s on 4 vCPUs (AMD EPYC).", "BoltzTraP2, band interpolation and search for valleys (18 atoms, 20 bands, 58 irreducible k-points): 2 s on 4 vCPUs (AMD EPYC).", "Together these used 89 vCPU-minutes."]}}